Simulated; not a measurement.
{"property": "energy of a planar fault", "host": "Y", "host_structure": "hcp", "fault": "I3 (T2) stacking fault on (0 0 0 1)", "series": ["The I3 (T2) stacking fault on (0 0 0 1) in hcp crystals", "Planar faults in hcp Y"], "definition": "The energy is the excess over the perfect crystal, for each unit of the fault's area. A negative energy means that the faulted crystal lies below the perfect one.", "method": "r²SCAN, with plane waves and PAW, in a periodic cell of 10 atoms with no vacuum, and one fault in its 29 Å. The stacking defines the structure, so none was searched for. The atoms and the cell relaxed along the normal, keeping the threefold symmetry. The plane waves faded out smoothly about a cutoff of 300 eV, with Gaussian smearing of 0.2 eV, and energies are taken to zero width. It was relaxed on 17×17×2 k-points, and its energy is on 30×30×4. r²SCAN gives the perfect crystal a moment of up to 0.64 μB an atom, though it isn't a magnet, so every run was without spin. PBEsol, RPBE and LDA repeated it as single points on r²SCAN's structures, at 300, 300 and 300 eV. The structures were scaled by 0.978 for PBEsol, 1.006 for RPBE and 0.963 for LDA, which brings the pure host to that functional's own volume. There is no spin–orbit coupling, and no vibration or temperature. Neighbours are listed out to 4.34 Å, or to 1.22 times the nearest one's distance if that is more.", "known_errors": "Against measured intrinsic faults in eight fcc metals, three of them from compilations, the median error was 7% (11 mJ/m²) in r²SCAN, 9% in PBEsol and 21% in RPBE. Other stackings weren't checked, nor any hcp metal but Co. Cells half as long again moved 14 faults' energies by 1.2 mJ/m² (0.5%) on average, and at most by 9 (2.5%). A metal's expansion is an estimate, corrected by the finer mesh's stress and a guessed stiffness, and can differ by 0.05 Å from its relaxed structure's.", "fault_energy_mJ_per_m2": {"r2SCAN": 132, "PBEsol": 41.3, "RPBE": 96.0, "LDA": -8.8}, "agreement": "The methods disagree on the sign. They span 141, or 203% of their mean size.", "at_the_fault_r2SCAN": {"energy_for_each_cell_of_the_plane_meV": 96.4, "area_of_that_cell_ang2": 11.74, "on_the_coarser_mesh_mJ_per_m2": 132, "expansion_along_the_normal_ang": 0.12, "before_relaxing_mJ_per_m2": 136, "layers_by_cubic_or_hexagonal_stacking": "hhhhchchhh", "nearest_inequivalent_atoms": [{"element": "Y", "height_ang": -2.88, "stacking": "cubic", "neighbours_ang": "3 Y at 3.582, 3 Y at 3.594, 6 Y at 3.682"}, {"element": "Y", "height_ang": 0.0, "stacking": "hexagonal", "neighbours_ang": "6 Y at 3.582, 6 Y at 3.682"}]}, "perfect_crystal_r2SCAN": {"space_group": "P6_3/mmc (194)", "unstrained_cell_to_which_the_indices_refer": {"a_ang": 3.682, "b_ang": 3.682, "c_ang": 5.712, "alpha": 90.0, "beta": 90.0, "gamma": 120.0}, "bulk_modulus_at_fixed_shape_and_sites_GPa": 40, "atoms": [{"element": "Y", "neighbours_ang": "6 Y at 3.561, 6 Y at 3.682"}]}, "structure_r2SCAN": {"space_group": "P-6m2 (187)", "cell_ang": [[3.682, 0.0, 0.0], [1.841, 3.189, 0.0], [0.0, 0.0, 28.685]], "atoms_ang": ["Y 0.000 0.000 -0.056", "Y 3.682 2.126 2.800", "Y 0.000 0.000 5.658", "Y 3.682 2.126 8.506", "Y 0.000 0.000 11.404", "Y 1.841 1.063 14.287", "Y 0.000 0.000 17.170", "Y 3.682 2.126 20.067", "Y 0.000 0.000 22.916", "Y 3.682 2.126 25.774"]}, "run_times": ["r²SCAN relaxation of the perfect crystal, in the DFT code (2 atoms): 30 s on 8 vCPUs (AMD EPYC).", "r²SCAN relaxation of a fault, with single points of it and of the perfect crystal, in the DFT code (10 atoms): 40 s on 16 vCPUs (AMD EPYC).", "PBEsol search for the perfect crystal's volume, in the DFT code (2 atoms): 18 s on 8 vCPUs (Intel Xeon).", "PBEsol single points on r²SCAN's structures, in the DFT code (10 atoms): 19 s on 16 vCPUs (Intel Xeon).", "RPBE search for the perfect crystal's volume, in the DFT code (2 atoms): 19 s on 8 vCPUs (Intel Xeon).", "RPBE single points on r²SCAN's structures, in the DFT code (10 atoms): 43 s on 16 vCPUs (Intel Xeon).", "LDA search for the perfect crystal's volume, in the DFT code (2 atoms): 19 s on 8 vCPUs (Intel Xeon).", "LDA single points on r²SCAN's structures, in the DFT code (10 atoms): 10 s on 16 vCPUs (AMD EPYC)."]}